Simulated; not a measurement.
{"formula": "Ga4As3P", "space_group": "P-43m", "property": "surface energy and band edges", "of": {"face": "(2 1 0)", "termination": "half a plane of As, with 2 Ga at 0.62 Å beneath it as cut"}, "method": {"name": "r²SCAN on a slab, with HSE06 for the band edges that are marked so", "program": "dft", "known_error": "In our tests on ten faces, ionisation energies were on average 0.4 eV off in HSE06 and 0.8 in r²SCAN, and up to 1.1 and 1.7 too low (MgO), and seven faces' affinities 0.3 and 0.4 eV off on average, and up to 0.9 and 1.2; the surface energy is untested."}, "notes": ["The band edges are the crystal's own, and leave out the face's states in the gap.", "The cut leaves half of one plane on each side, and a face that ends in a whole plane can have very different values.", "The cut breaks 8.5 Ga–As (2.44 Å) and 2.8 Ga–P (2.39 Å) bonds per nm², for the two new faces together.", "The slab is bare and stoichiometric. A learned potential (PET-OMat) chose its cut and starting positions, from which r²SCAN relaxed it, with its middle held. A reconstruction may have been missed.", "The remaining notes are on the crystal's structure and ground state.", "The gap in r²SCAN is typically 20 to 30% too narrow, by our tests."], "caution": "Some of these results are doubtful; see the notes after them.", "values": {"surface_energy_J_per_m2": 1.09, "ionisation_energy_eV": 5.17, "electron_affinity_eV": 3.89, "ionisation_energy_hse06_eV": 5.36, "electron_affinity_hse06_eV": 3.68, "gap_at_face_eV": 0.8, "filled_surface_states_above_valence_top_eV": 0.48, "tensile_surface_stress_averaged_over_directions_N_per_m": 0.5, "outer_atoms_move_out_from_slab_middle_A": {"As": {"least": -0.14, "greatest": 0.22}}}, "structure": {"cell": {"a": 5.611}, "sites": [["Ga", "4e", 0.2457, 0.2457, 0.2457], ["As", "3c", 0, 0.5, 0.5], ["P", "1a", 0, 0, 0]], "relaxed_in": "r²SCAN", "starting_structure": "an ordered model of a disordered alloy, made by putting other elements into a structure from the Materials Project or the Crystallography Open Database and relaxing it with the learned potential PET-OMat", "slab": {"atoms": 112, "thickness_A": 17.6, "surface_cell": {"a": 11.22, "b": 12.55, "gamma": 90.0}}}, "ground_state": {"method": "r²SCAN", "program": "dft", "energy_above_hull_meV_per_atom": 5, "magnetic_order": "none"}, "notes_on_the_results": {"notes": ["Relaxing forms new As–As bonds of 2.52 Å.", "It moves Ga atoms by up to 2.5 Å, so the values are of a face that has rearranged, and may no longer end as it was cut.", "Another cut of this face gives 1.05 J/m², as the mean of its two sides.", "Another cut of this face, which the learned potential puts about as low or lower, wasn't calculated to the end or failed a check."]}, "run_times": {"this_property": ["The learned potential PET-OMat, first guess at the structure, which DFT may not use (8 atoms): 9 s on 4 vCPUs (Intel Xeon).", "The learned potential PET-OMat, screening and relaxations of candidate slabs, 3 runs (at most 128 atoms): from 71 s (1 face) to 2.3 min (9 faces) on 16 vCPUs, summing to 4.8 min.", "r²SCAN single point, 21 runs: from 16 s (48 atoms, 6 k-points, cell with vacuum) to 4.0 min (56 atoms, 50 k-points, cell with vacuum) on 16 vCPUs, summing to 25 min.", "r²SCAN single point, 7 runs: from 8 s (8 atoms, 80 k-points) to 86 s (8 atoms, 1,300 k-points) on 4 vCPUs (AMD EPYC), summing to 3.3 min.", "r²SCAN relaxation in a fixed cell, 10 runs (cell with vacuum): from 18 s (24 atoms, 9 k-points, 4 steps) to 2.6 min (112 atoms, 4 k-points, 6 steps) on 16 vCPUs (AMD EPYC), summing to 10 min.", "r²SCAN single point with band energies, 5 runs (cell with vacuum): from 67 s (40 atoms, 12 k-points, bands at 22 k-points) to 5.4 min (112 atoms, 9 k-points, bands at 12 k-points) on 16 vCPUs (AMD EPYC), summing to 12 min.", "r²SCAN single point with band energies, 2 runs (8 atoms, bands at 1 k-point): 5 s (54 k-points) and 6 s (5×5×5 k-mesh) on 4 vCPUs (AMD EPYC).", "HSE06 single point with band energies (8 atoms, 5×5×5 k-mesh, bands at 2 k-points): 26 s on 16 vCPUs (AMD EPYC).", "HSE06 single point, 4 runs (cell with vacuum): from 4.2 min (24 atoms, 6 k-points) to 75 min (48 atoms, 6 k-points) on 16 vCPUs, summing to 2.1 h.", "HSE06 single point (80 atoms, 4 k-points, cell with vacuum): 59 min on 32 vCPUs (AMD EPYC).", "Together these used 79 vCPU-hours.", "These runs were for 6 cuts of its faces together."]}}